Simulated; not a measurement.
{"formula": "Y3Au4Ga4", "space_group": "Immm", "property": "Bader charges", "method": {"name": "r²SCAN, with Bader's analysis of the density", "program": "our DFT code", "known_error": "In our tests on over 100 crystals, our DFT code's and VASP's mean charges of an element differed by 0.01 e in the median, and by about 0.3 e at most, in perchlorates, where our DFT code's match a calculation with all the electrons."}, "notes": ["Sites are numbered by element in the order of the structure's list, and are given only where an element's atoms differ by 0.05 e or more.", "A Bader charge is not an oxidation state: in a salt it's usually smaller, and in an alloy it also counts how the atoms share the space.", "Our own script averages the atoms' charges, and gives any maximum of the density on a bond between two like atoms of a non-metal or metalloid to those atoms.", "Electrons between the atoms, as in an electride, count as an atom's unless the density has a maximum there.", "The values leave out spin–orbit coupling."], "values": {"mean_charges_e": {"Y": 1.79, "Au": -1.38, "Ga": 0.04}, "charges_of_unlike_sites_e": {"Au1": -1.35, "Au2": -1.42, "Ga1": 0.28, "Ga2": -0.2}, "mean_basin_volumes_Å3": {"Y": 15.6, "Au": 26.4, "Ga": 17.7}}, "structure": {"cell": {"a": 3.665, "b": 4.389, "c": 27.785}, "sites": [["Y", "2a", 0, 0, 0], ["Y", "4j", 0.5, 0, 0.3571], ["Au", "4i", 0, 0, 0.4504], ["Au", "4j", 0.5, 0, 0.1877], ["Ga", "4i", 0, 0, 0.2573], ["Ga", "4j", 0.5, 0, 0.0952]], "relaxed_in": "r²SCAN", "starting_structure": "a calculated one from the Alexandria database"}, "ground_state": {"method": "r²SCAN", "program": "our DFT code", "energy_above_hull_meV_per_atom": 31, "magnetic_order": "none"}, "run_times": {"this_property": ["Our DFT code, r²SCAN single point with Bader charges (11 atoms, 392 k-points): 52 s on 4 vCPUs (AMD EPYC)."]}}